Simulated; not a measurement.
{"material": "amorphous Si₆₉Y₃₁ oxynitride with 20% N", "family": "silicate glasses and oxynitrides", "design": {"base": "Si", "second": "Y", "second_percent": 31, "third": null, "third_percent": 0, "fourth": null, "fourth_percent": 0, "nitrogen": 20}, "nominal_atomic_percent": {"N": 12.53, "O": 50.12, "Si": 25.77, "Y": 11.58}, "method": "One cell of this glass, which learned potentials quenched from the melt and DFT then relaxed. One cell's values scatter about the glass's. Springs kept the hot anions from pairing. So fast a quench leaves more disorder than a real glass has, and the composition may really crystallise or unmix. VASP then calculated the cells in r²SCAN+rVV10 at one k-point, without spin. A cell counts as relaxed if no force is over 0.15 eV/Å. A learned potential proposes how the ions follow a strain or a field, and directions in which it slides are pinned. That can leave one cell's modulus a fifth too high. The moduli are Voigt's averages, an upper bound. Neighbours are counted within 1.32 times the cation's usual distance to its three nearest anions, and their means are over the cations. The mean bond length averages each kind of bond's median. The formation energy is from the elements' crystals and molecules, whose runs had their own cutoff and k-meshes, with no correction. The electrons' responses are plain r²SCAN's. The spectrum is of independent electrons on a finer mesh, with the empty bands raised by HSE06's shift. Tauc's line is fitted where α is 30,000 to 200,000 per cm, and no gap is given where it ends well below the cells' lowest transitions. The index is at 633 nm, from ε∞ in a finite field, with that spectrum's dispersion.", "check_against_measurements": {"summary": "Against measurements on dense films and bulk glasses of oxides and oxynitrides, this method's mean error, and its root-mean-square error in a change, were: density 1% low and 5% (45 cases); Young's modulus 18% low and 21% (29 cases); index 1% high and 3% (34 cases); dielectric constant κ 3% low and 37% (76 cases); Tauc gap 13% low and 23% (31 cases, and 1 with no value). Over amorphous materials of all sorts, they were 1% high and 2% for 50 bond lengths, and 1% high and 13% for 53 coordination numbers. No formation energy or thermal conductivity was compared.", "properties": {"density": {"bar": "met", "least_change_taken_as_resolved": "12%"}, "Young's modulus": {"bar": "missed, with an error in a change of 21% (23% among films), against a bar of 11% and 64% for predicting no change", "least_change_taken_as_resolved": "26%"}, "refractive index": {"bar": "missed, with an error in a change of 4.1% among films, against a bar of 3.5% and 19% for predicting no change", "least_change_taken_as_resolved": "7%"}, "dielectric constant κ": {"bar": "missed, with an error in a change of 37% (45% among films), against a bar of 15% and 90% for predicting no change", "least_change_taken_as_resolved": "57%"}, "Tauc gap": {"bar": "missed, with an error in a change of 23%, against a bar of 9% and 39% for predicting no change", "least_change_taken_as_resolved": "26%"}, "mean bond length": {"bar": "missed, with an error in a change of 2.7% among films, against a bar of 2% and 22% for predicting no change", "least_change_taken_as_resolved": "4%"}, "mean coordination number": {"bar": "missed, with an error in a change of 13% (15% among films), against a bar of 10% and 69% for predicting no change", "least_change_taken_as_resolved": "17%"}}}, "atoms_in_the_cell": {"N": 13, "O": 49, "Si": 26, "Y": 11}, "density_g_per_cm3": 3.514, "youngs_modulus_gpa": 95.011, "mean_coordination": 4.649, "mean_bond_length_angstrom": 1.926, "formation_energy_ev_per_atom": -2.813, "static_dielectric_constant": 10.144, "refractive_index": 1.782, "tauc_gap_ev": 5.306, "bulk_modulus_gpa": 75.27, "shear_modulus_gpa": 36.837, "electronic_dielectric_constant": 3.109, "hse06_gap_between_levels_at_gamma_ev": 5.063, "failures": [], "structure_from_the_learned_potential": {"cubic_cell_side_angstrom": 10.839, "positions_angstrom": {"N": [[9.896, 5.122, 5.686], [5.398, 10.626, 9.425], [6.469, 8.707, 0.467], [9.116, 5.19, 8.437], [10.167, 5.423, 2.76], [0.8, 7.808, 7.511], [6.293, 9.077, 6.181], [8.886, 9.918, 5.106], [10.178, 0.021, 2.766], [0.798, 10.76, 5.262], [2.055, 8.105, 9.94], [8.28, 10.512, 10.169], [3.026, 5.777, 0.383]], "O": [[9.763, 1.694, 4.943], [3.85, 4.123, 9.1], [3.658, 1.557, 10.425], [5.398, 6.544, 5.369], [3.078, 2.093, 6.55], [3.629, 10.689, 4.964], [1.059, 6.301, 4.603], [6.9, 6.117, 1.281], [8.024, 3.45, 6.757], [10.404, 7.03, 9.847], [8.5, 9.503, 7.672], [5.884, 2.481, 9.179], [1.953, 9.79, 3.026], [9.857, 0.789, 8.06], [2.833, 4.798, 6.583], [7.756, 7.294, 4.645], [0.182, 3.13, 1.547], [1.137, 0.155, 0.722], [7.363, 0.28, 2.562], [7.752, 7.065, 9.736], [5.329, 1.75, 3.268], [4.925, 4.124, 2.039], [6.479, 3.937, 4.085], [2.262, 8.561, 5.382], [10.537, 3.14, 7.556], [6.126, 1.497, 0.685], [3.835, 6.104, 3.046], [2.507, 3.813, 2.002], [6.946, 0.695, 6.35], [1.689, 1.476, 2.942], [0.989, 7.34, 1.515], [4.826, 10.422, 1.837], [6.291, 5.1, 8.799], [3.667, 8.259, 1.216], [10.713, 9.61, 9.334], [3.467, 7.441, 7.252], [8.999, 7.665, 1.328], [10.151, 8.005, 3.516], [1.255, 1.76, 9.09], [5.205, 3.58, 6.892], [7.454, 6.781, 7.123], [0.879, 3.634, 4.162], [0.889, 4.796, 9.422], [9.595, 4.971, 0.259], [3.931, 3.615, 4.541], [5.892, 8.266, 2.923], [9.719, 2.366, 10.173], [2.745, 9.976, 7.674], [8.548, 3.158, 2.083]], "Si": [[5.126, 8.825, 1.627], [6.625, 7.463, 5.874], [3.577, 5.099, 1.819], [6.73, 9.928, 10.152], [5.244, 1.337, 10.124], [10.373, 7.084, 2.213], [0.03, 5.093, 4.343], [10.243, 5.426, 9.685], [7.614, 6.0, 8.522], [5.344, 3.833, 8.5], [7.565, 7.299, 0.483], [2.278, 8.543, 7.063], [9.687, 4.189, 1.667], [10.499, 2.065, 8.844], [9.371, 4.256, 7.022], [5.891, 0.752, 2.123], [10.109, 0.129, 4.51], [5.131, 3.335, 3.467], [2.207, 10.056, 4.623], [0.986, 0.054, 2.306], [2.397, 7.38, 0.614], [0.533, 8.114, 9.163], [3.735, 3.505, 6.192], [9.295, 10.305, 8.839], [1.308, 2.997, 2.717], [7.682, 10.051, 6.306]], "Y": [[4.775, 10.717, 6.733], [6.257, 6.064, 3.312], [8.999, 1.23, 1.081], [10.095, 7.547, 5.675], [8.156, 9.068, 3.159], [0.952, 1.966, 6.031], [2.243, 3.297, 10.445], [3.194, 6.466, 5.126], [7.693, 2.339, 5.069], [2.721, 6.005, 8.69], [2.328, 10.603, 9.825]]}}, "structure_relaxed_by_dft": {"cubic_cell_side_angstrom": 10.812, "positions_angstrom": {"N": [[9.836, 5.115, 5.669], [5.36, 10.581, 9.41], [6.441, 8.675, 0.473], [9.086, 5.18, 8.421], [10.13, 5.409, 2.766], [0.789, 7.807, 7.488], [6.267, 9.067, 6.164], [8.857, 9.922, 5.095], [10.154, 0.042, 2.762], [0.816, 10.733, 5.239], [2.047, 8.091, 9.921], [8.244, 10.484, 10.143], [3.037, 5.77, 0.363]], "O": [[9.773, 1.711, 4.955], [3.836, 4.091, 9.079], [3.647, 1.561, 10.406], [5.381, 6.517, 5.363], [3.142, 2.048, 6.526], [3.638, 10.64, 4.903], [1.046, 6.288, 4.6], [6.892, 6.087, 1.29], [7.984, 3.429, 6.759], [10.377, 7.016, 9.826], [8.481, 9.463, 7.647], [5.874, 2.456, 9.127], [1.931, 9.752, 2.988], [9.813, 0.789, 8.028], [2.8, 4.755, 6.565], [7.737, 7.285, 4.65], [0.178, 3.124, 1.558], [1.122, 0.19, 0.691], [7.349, 0.283, 2.562], [7.73, 7.072, 9.717], [5.295, 1.736, 3.262], [4.92, 4.1, 2.009], [6.467, 3.917, 4.078], [2.268, 8.53, 5.355], [10.508, 3.142, 7.527], [6.118, 1.492, 0.676], [3.847, 6.089, 3.032], [2.5, 3.822, 1.998], [6.92, 0.71, 6.342], [1.713, 1.474, 2.915], [0.988, 7.306, 1.515], [4.812, 10.394, 1.833], [6.271, 5.097, 8.804], [3.648, 8.249, 1.223], [10.682, 9.595, 9.316], [3.457, 7.414, 7.239], [8.979, 7.649, 1.333], [10.126, 8.002, 3.519], [1.265, 1.739, 9.001], [5.209, 3.614, 6.865], [7.428, 6.776, 7.119], [0.885, 3.624, 4.17], [0.88, 4.771, 9.406], [9.554, 4.964, 0.267], [3.918, 3.619, 4.519], [5.878, 8.236, 2.933], [9.725, 2.363, 10.152], [2.74, 9.96, 7.64], [8.51, 3.14, 2.084]], "Si": [[5.109, 8.796, 1.636], [6.593, 7.454, 5.874], [3.586, 5.093, 1.796], [6.699, 9.887, 10.123], [5.23, 1.328, 10.092], [10.349, 7.069, 2.221], [0.02, 5.077, 4.347], [10.212, 5.411, 9.669], [7.592, 5.995, 8.515], [5.337, 3.825, 8.482], [7.544, 7.281, 0.494], [2.271, 8.52, 7.034], [9.651, 4.177, 1.67], [10.475, 2.058, 8.805], [9.328, 4.245, 7.004], [5.875, 0.752, 2.118], [10.095, 0.142, 4.502], [5.119, 3.325, 3.444], [2.206, 10.012, 4.581], [0.981, 0.069, 2.28], [2.394, 7.358, 0.612], [0.529, 8.101, 9.142], [3.744, 3.494, 6.17], [9.261, 10.277, 8.818], [1.316, 2.996, 2.722], [7.654, 10.036, 6.294]], "Y": [[4.744, 10.733, 6.687], [6.274, 6.037, 3.325], [8.984, 1.22, 1.082], [10.04, 7.54, 5.675], [8.121, 9.049, 3.162], [0.99, 1.943, 6.06], [2.217, 3.263, 10.418], [3.181, 6.434, 5.104], [7.693, 2.327, 5.055], [2.719, 5.977, 8.672], [2.351, 10.562, 9.799]]}}, "run_times": ["melt and quench on the learned potential PET-MAD-S 1.6 (with VASP's single points, to correct its pressure), 6 runs (99 to 102 atoms): 5,055 to 5,480 s each on 4 vCPUs (AMD EPYC).", "r²SCAN+rVV10 relaxation in VASP, 6 runs (99 to 102 atoms): 273 to 534 s each on 16 vCPUs (AMD EPYC).", "r²SCAN response to a field in VASP, 4 runs (99 to 102 atoms): 972 to 1,541 s each on 16 vCPUs (AMD EPYC, Intel Xeon).", "r²SCAN+rVV10 force constants in VASP, 4 runs (99 to 102 atoms): 553 to 830 s each on 16 vCPUs (AMD EPYC, Intel Xeon).", "r²SCAN+rVV10 elastic constants in VASP, 6 runs (99 to 102 atoms): 615 to 1,005 s each on 16 vCPUs (AMD EPYC, Intel Xeon).", "HSE06 levels in VASP, 4 runs (99 to 102 atoms): 128 to 395 s each on 16 vCPUs (AMD EPYC, Intel Xeon).", "r²SCAN optical spectrum in VASP, 4 runs (99 to 102 atoms): 450 to 710 s each on 16 vCPUs (AMD EPYC, Intel Xeon)."]}